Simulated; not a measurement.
{"formula": "SrAuGa4", "space_group": "Cmcm", "property": "optical response and colour of a metal", "method": {"name": "r²SCAN", "program": "dft", "known_error": "In our tests on 21 metals, its reflectance near 633 nm missed the measured one by 4 percentage points in the median, but by 19 to 28 in copper, TiN and AuAl₂, and in an earlier test by 38 in VN."}, "notes": ["The spectrum is that of independent particles, without local fields or spin–orbit coupling. The free electrons' damping isn't calculated, but taken as 0.1 eV. The transitions between bands are smeared by 0.1 eV, and their lifetimes, which would smooth peaks and dips, are left out.", "A reflectance is a flat surface's at normal incidence, and the colour is that of its mirror reflection in daylight. They and ε are means over polarisations. The film is free-standing and has that mean ε, and the sunlight is AM1.5G. The sphere is far smaller than the wavelength, and a value for a range is a mean over photon energy.", "The lowest plasmon is taken as the first energy at which ε₁ rises through zero with an ε₂ under 2, or under 5 if that zero is sharp. The strongest peak of energy loss can lie far higher. Over 8 eV ε₁ often grazes zero, so the plasmon can be many eV wide, and another zero could have counted. Its energy hasn't been tested against measurement."], "structure": {"cell": {"a": 4.443, "b": 15.958, "c": 6.882}, "sites": [["Sr", "4c", 0, 0.3743, 0.25], ["Au", "4c", 0, 0.7208, 0.25], ["Ga", "4a", 0, 0, 0], ["Ga", "4c", 0, 0.561, 0.25], ["Ga", "8f", 0, 0.1739, 0.0544]], "relaxed_in": "r²SCAN", "starting_structure": "a calculated one from the Alexandria database"}, "values": {"unscreened_plasma_energy_of_free_electrons_eV": 4.93, "least_unscreened_plasma_energy_over_polarisations_eV": 4.39, "polarisation_of_plasmon_and_onset": "along a", "lowest_plasmon_eV": 12.81, "interband_onset_eV": null, "reflectance_percent": {"450 nm": 67, "550 nm": 71, "633 nm": 70, "650 nm": 70}, "permittivity_at_633_nm": {"ε1": -15, "ε2": 27}, "interband_ε2": {"0.5 eV": 102, "0.75 eV": 70, "1 eV": 57, "1.25 eV": 50, "1.5 eV": 39, "2 eV": 26, "3 eV": 12, "5 eV": 4.6}, "plasmonic_quality_−ε1/ε2_at_633_nm": 0.56, "colour_CIELAB": {"L*": 87, "a*": -1, "b*": 3, "C*": 3}, "sunlight_absorbed_by_an_opaque_piece_percent": 29, "daylight_through_a_10_nm_film_percent": 17, "width_of_hyperbolic_range_eV": 0.0, "absorption_of_a_small_sphere_in_water_um2_per_um3": {"400 to 700 nm": 13, "700 to 1350 nm": 3.0}, "mean_interband_ε2_from_800_to_2500_nm": 61}, "ground_state": {"method": "r²SCAN", "program": "dft", "energy_above_hull_meV_per_atom": 112, "magnetic_order": "none"}, "notes_on_the_results": {"notes": ["The free electrons' plasma energy is 4.93 eV (5.5 along a, 4.4 along b and 4.9 along c). The plasmon is given for light polarised along a, where the crystal conducts best. With the transitions between bands, the lowest plasmon lies at 12.81 eV, where that polarisation's ε₁ rises through zero and ε₂, with the free electrons' part, is 0.50.", "For light polarised along a, the ε₂ of the transitions between bands is already over 1 at 0.3 eV, the lowest energy that is looked at, so no onset is given. A clear window, in which it stays under 1 just above the plasmon, is looked for only where the plasmon lies under 5 eV.", "At 633 nm, depending on the polarisation, it reflects 71% along a, 72% along b and 68% along c, a contrast of 5 points by the unrounded values.", "The absorption of a small sphere of it in water has no strong, clear peak between 0.5 and 5 eV, but rises to 112 μm² per μm³ by 5 eV. The sphere's plasmon needs ε₁ near −3.5 and a small ε₂."]}, "run_times": {"this_property": ["r²SCAN single point with independent-particle optics (12 atoms, 320 k-points, 80-point k-mesh for the optics, 162 bands, k·p interpolation between the k-points): 1.9 min on 4 vCPUs (Intel Xeon)."]}}